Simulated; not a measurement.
{"formula": "RbH2PO2", "space_group": "Pnma", "property": "point defect", "of": {"defect": "H vacancy", "site_is_one_of": [["H", "4c", -0.0177, 0.25, 0.5547], ["H", "4c", 0.2613, 0.25, 0.5509]]}, "method": {"name": "HSE06 supercell at one k-point, with the atoms held where r²SCAN left them after a search in PBEsol, and corrected for its size", "program": "VASP 6.6.1, with our DFT code for the band gap and the permittivities, and pydefect 0.10.1 for the correction", "known_error": "Seven anion vacancies' levels were 0.5 eV from measured ones on average."}, "notes": ["Charges from +1 to −1 were calculated, in a supercell of 48 atoms whose images lie 9.9 Å apart. There, at one mean-value k-point, away from Γ, VASP relaxed six defect structures with PBEsol, and then, with r²SCAN, the best at each charge that the defect held. A relaxation stops, often at its first step in the second functional, once it is predicted to gain under 4 meV more in the first or 8 meV in the second, and that gain is counted. One that runs out of steps may have up to 50 meV left. The size correction (after Kumagai and Oba) uses a static permittivity of 4.4 to 4.8 by axis.", "The remaining notes are on the crystal's structure and ground state.", "The gap in r²SCAN is typically 20 to 30% too narrow, by our tests."], "caution": "Some of these results are doubtful; see the notes after them.", "values": {"host_band_gap_eV": 6.78, "stable_charges": [1, 0, -1], "transition_levels": [{"charges": "+1/0", "above_valence_band_eV": 2.34, "below_conduction_band_eV": 4.45}, {"charges": "0/-1", "above_valence_band_eV": 4.35, "below_conduction_band_eV": 2.44}]}, "structure": {"cell": {"a": 7.887, "b": 6.444, "c": 7.528}, "sites": [["Rb", "4c", 0.1293, 0.25, 0.1394], ["H", "4c", -0.0177, 0.25, 0.5547], ["H", "4c", 0.2613, 0.25, 0.5509], ["P", "4c", 0.1232, 0.25, 0.6725], ["O", "8d", 0.1251, 0.0492, 0.7746]], "relaxed_in": "r²SCAN", "starting_structure": "a measured one from the Crystallography Open Database"}, "ground_state": {"method": "r²SCAN", "program": "our DFT code", "energy_above_hull_meV_per_atom": 37, "magnetic_order": "none"}, "notes_on_the_results": {"notes": ["From another starting structure this defect rearranged the whole cell, so a lower form exists, its energies are upper limits, and its levels may be wrong.", "VASP then ran HSE06 on three of the defect's structures and on the perfect cell, with the atoms held. Those are the states that were stable in r²SCAN or might become so, and the hybrid hasn't tested any other charge. The valence-band top is the perfect cell's highest level, moved by r²SCAN's step from its k-point to the true top, and the gap of 6.8 eV is HSE06's by our DFT code.", "As the Fermi level rises through the gap, the defect's charge goes from +1 to 0, then −1. (+1/0) lies 2.34 eV above the valence-band top and 4.45 eV below the conduction-band bottom. (0/−1) lies 4.35 eV above the valence-band top and 2.44 eV below the conduction-band bottom.", "Counting from the valence-band top, the study from r²SCAN's energies, in the same gap, has (+1/0) at 2.25 eV; (0/−1) at 4.35 eV.", "At a charge of +1, its nearest P (at first 1.42 Å away) moves about 0.4 Å outwards. At a charge of 0, with one unpaired electron and 86% of the atoms' spin on one P and two O, its nearest P (at first 1.42 Å away) moves about 0.05 Å inwards. At a charge of −1, its nearest P (at first 1.42 Å away) moves about 0.2 Å inwards.", "It didn't settle on every site, so a lower one may have been missed.", "HSE06 often makes so wide a gap too narrow, by a few tenths of an eV or, in the widest, by over 2 eV, so levels may lie further from one edge or both than is given, and one just inside the true gap may be missed."]}, "run_times": {"this_property": ["Our DFT code, r²SCAN single point (24 atoms, 36 k-points): 13 s on 4 vCPUs (Intel Xeon).", "Our DFT code, HSE06 single point with band energies (24 atoms, 3×3×3 k-mesh, bands at 5 k-points): 2.6 min on 16 vCPUs (Intel Xeon).", "Our DFT code, r²SCAN single point with band energies (24 atoms, 54 k-points, bands at 4 k-points): 18 s on 4 vCPUs (Intel Xeon).", "Our DFT code, r²SCAN DFPT Γ-point phonons, permittivity and Born charges with their ground state (24 atoms, 36 k-points, further k-points of its own for the field's response): 31 s on 16 vCPUs (AMD EPYC).", "pydefect, finite-size charge corrections, 7 runs: 2 to 3 s each on 4 vCPUs, summing to 16 s.", "Its runs, timed or not, include those on the perfect crystal, and the semilocal search for the defect's structures."]}}